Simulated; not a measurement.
{"formula": "Sc2CoNiC", "space_group": "P4/mmm", "property": "relaxed structure and formation energy", "method": {"name": "r²SCAN", "program": "dft", "known_error": "On magnetic metals in our tests, it missed measured formation enthalpies by 0.08 eV per atom and volumes by 2% on average. Its competing phases and elements may have used any of our builds. Put on one zero, their energies agreed within 0.13 meV per atom in nine of ten, but about one magnetic run in fifty ended in another state."}, "notes": ["A learned potential took the relaxation's first steps, and DFT finished it. No distortion of lower symmetry was looked for, except any that an order of spins or orbitals brings, so the crystal may be unstable against one.", "The hull is built from a list of measured and predicted phases of these elements, in the same method. Most of those were relaxed by a learned potential and then loosely by DFT, which in a few left the potential's cell as it was.", "In our tests the cohesive energies of 22 transition metals missed by 0.4 eV per atom on average, and a compound carries its elements' errors in proportion.", "The states at the Fermi level are averaged over about 0.1 eV.", "Our list of phases has no other structure of this formula, so none was compared.", "r²SCAN puts the magnetic metals Cr, Fe and Co too low in energy beside many of their compounds, so one that has been made can seem unstable, most of all where that element is among its competing phases. In our tests, the formation energies of CoSb, Co₂P, Zr₂Co, HfCo₂, FeGe, FeSi and Cr₃Si lay about 0.1 to 0.2 eV per atom above measured ones, but those of Pt's alloys with Cr or Fe (CrPt₃, FePt, FePt₃ and Fe₃Pt) lay about as far below.", "r²SCAN can give a metal moments that are too large, or that the real one lacks, and can choose the wrong order."], "caution": "Some of these results are doubtful; see the notes after them.", "values": {"formation_energy_eV_per_atom": -0.353, "energy_above_hull_meV_per_atom": 130, "cohesive_energy_eV_per_atom": 5.36, "band_gap_eV": 0.0, "states_at_fermi_level_per_eV_per_atom": 0.53, "unenhanced_sommerfeld_coefficient_mJ_per_K2_per_mol_of_atoms": 1.24, "density_g_per_cm3": 5.06, "volume_Å3_per_atom": 14.42, "magnetic_order": "ferromagnetic", "kind_of_order_is_decided_in_this_method": false, "net_moment_μB_per_formula_unit": 1.29, "dimensions_of_bonding": 3, "is_polar": false, "nearest_neighbours_Å": {"Co–C": 1.78, "Sc–C": 2.25, "Sc–Ni": 2.87}, "neighbours": {"Sc": "2 C at 2.25 Å (180° apart), 4 Co at 2.87 Å, 4 Ni at 2.87 Å and 6 Sc (4 at 3.18 and 2 at 3.57 Å)", "Co": "2 C at 1.78 Å (180° apart), 8 Sc at 2.87 Å and 4 Ni at 3.18 Å", "Ni": "8 Sc at 2.87 Å and 4 Co at 3.18 Å", "C": "2 Co at 1.78 Å (180° apart) and 4 Sc at 2.25 Å [CCo₂Sc₄ octahedron]"}, "shortest_distances_of_other_pairs_Å": {"Co–Co": 3.57, "Ni–Ni": 3.57}, "lowest_mixture_of_other_formulas": [{"formula": "Sc2Co3Ni", "space_group": "R-3m", "share_of_atoms": 0.353, "formation_energy_eV_per_atom": -0.341, "structure_is_from": "Alexandria"}, {"formula": "Sc4C3", "space_group": "I-43d", "share_of_atoms": 0.247, "formation_energy_eV_per_atom": -0.641, "structure_is_from": "the Materials Project"}, {"formula": "ScNi2", "space_group": "Fd-3m", "share_of_atoms": 0.212, "formation_energy_eV_per_atom": -0.488, "structure_is_from": "the Materials Project"}, {"formula": "Sc3CoC4", "space_group": "Immm", "share_of_atoms": 0.188, "formation_energy_eV_per_atom": -0.535, "structure_is_from": "the Materials Project"}], "energy_above_that_mixture_meV_per_atom": 130}, "structure": {"cell": {"a": 4.496, "c": 3.567}, "sites": [["Sc", "2e", 0, 0.5, 0.5], ["Co", "1a", 0, 0, 0], ["Ni", "1c", 0.5, 0.5, 0], ["C", "1b", 0, 0, 0.5]], "relaxed_in": "r²SCAN", "before_relaxation": {"source": "a calculated one from the Alexandria database", "space_group": "P4/mmm", "cell": {"a": 4.532, "c": 3.54}, "sites": [["Sc", "2e", 0, 0.5, 0.5], ["Co", "1a", 0, 0, 0], ["Ni", "1c", 0.5, 0.5, 0], ["C", "1b", 0, 0, 0.5]]}}, "notes_on_the_results": {"notes": ["The formation energy is relative to hcp Sc (ferromagnetic in r²SCAN, unlike the real metal; the moments lower that metal by about 40 meV per Sc atom), ferromagnetic fcc Co (lower in r²SCAN than its usual form), ferromagnetic fcc Ni and graphite.", "The magnetic order is undecided, since the lowest states are too close to rank with confidence."]}, "run_times": {"relaxation_and_ground_state": ["The learned potential PET-OMat, first guess at the structure, which DFT may not use (5 atoms): 9 s on 4 vCPUs (AMD EPYC).", "r²SCAN single point, 11 runs: from 11 s (5 atoms, 588 k-points, light settings) to 50 s (10 atoms, 288 k-points, spin-polarised, light settings) on 4 vCPUs (Intel Xeon), summing to 4.6 min.", "r²SCAN single point, 4 runs (spin-polarised): from 13 s (10 atoms, 648 k-points) to 32 s (20 atoms, 144 k-points, light settings) on 16 vCPUs, summing to 91 s.", "r²SCAN relaxation, 2 runs (5 atoms, 504 k-points): 21 s (5 steps) and 37 s (spin-polarised, 6 steps) on 4 vCPUs (Intel Xeon).", "r²SCAN relaxation, 4 runs (spin-polarised): from 12 s (5 atoms, 1,296 k-points, 4 steps) to 32 s (10 atoms, 288 k-points, 6 steps) on 16 vCPUs (Intel Xeon), summing to 77 s.", "r²SCAN single point, 2 runs (10 atoms, 288 k-points, spin-polarised, light settings): 2.2 to 2.5 min each on 4 vCPUs (Intel Xeon).", "r²SCAN relaxation, 2 runs (10 atoms, 252 k-points, spin-polarised, 5 steps): 52 to 63 s each on 16 vCPUs (AMD EPYC).", "r²SCAN single point with band energies (5 atoms, 1,296 k-points, bands at 283 k-points, spin-polarised): 13 s on 16 vCPUs (Intel Xeon).", "Together these used 2.0 vCPU-hours."]}}